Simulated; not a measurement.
{"formula": "BiNi4O8", "space_group": "R-3", "property": "electric field gradients and quadrupole couplings", "method": {"name": "r²SCAN+U (U = 2.4 eV on Ni)", "program": "our DFT code", "known_error": "In our tests on 74 crystals, none a known magnet or with a U, 83 quadrupole couplings lay typically 10% from the measured ones, but small ones can be far off, and in four salts with nearly degenerate d orbitals Fe's Mössbauer splittings were mostly 1.6 to 3 times too large."}, "notes": ["The gradients are for atoms at rest. Vzz is the tensor's principal value of largest size. A coupling is the size of eQVzz/h, for the isotope's tabulated quadrupole moment Q (Stone, IAEA, INDC(NDS)-0833, 2021, and for Bi arXiv:2503.19488). A site's number counts its element's sites in the structure's order. The gradients are calculated with harder PAW data than usual, which can change the gradients at elements other than Bi by about a tenth.", "Spin–orbit coupling is left out, which can move the gradients at and beside Bi. In our tests it moved some heavy elements' by next to nothing, and Bi's in Bi₂Se₃ by over half.", "The remaining notes are on the crystal's structure and ground state.", "r²SCAN+U can choose the wrong magnetic order, or give one to a crystal that really has none."], "caution": "Some of these results are doubtful; see the notes after them.", "structure": {"cell": {"a": 5.768, "c": 15.442}, "sites": [["Bi", "3a", 0, 0, 0], ["Ni", "3b", 0, 0, 0.5], ["Ni", "9d", 0.5, 0, 0.5], ["O", "6c", 0, 0, 0.2229], ["O", "18f", 0.0121, 0.4834, 0.7601]], "relaxed_in": "r²SCAN+U (U = 2.4 eV on Ni)", "starting_structure": "a calculated one from the Alexandria database"}, "values": {"sites": {"Bi": {"Vzz_1e21_V_per_m2": -21.7, "asymmetry": 0.02, "Vzz_axis": "along c", "isotope": "209Bi", "quadrupole_coupling_size_MHz": 222, "highest_NQR_line_MHz": 36.9}, "Ni1": {"Vzz_1e21_V_per_m2": 0.53, "asymmetry": 0.23, "isotope": "61Ni", "quadrupole_coupling_size_MHz": 2.08, "highest_NQR_line_MHz": 1.05}, "Ni2": {"Vzz_1e21_V_per_m2": -3.5, "asymmetry": 0.2, "isotope": "61Ni", "quadrupole_coupling_size_MHz": 13.7, "highest_NQR_line_MHz": 6.9}, "O1": {"Vzz_1e21_V_per_m2": -5.29, "asymmetry": 0.07, "isotope": "17O", "quadrupole_coupling_size_MHz": 3.28, "highest_NQR_line_MHz": 0.981}, "O2": {"Vzz_1e21_V_per_m2": 9.16, "asymmetry": 0.86, "isotope": "17O", "quadrupole_coupling_size_MHz": 5.67, "highest_NQR_line_MHz": 1.53}}}, "ground_state": {"method": "r²SCAN+U", "program": "our DFT code", "energy_above_hull_meV_per_atom": 133, "magnetic_order": "antiferromagnetic"}, "notes_on_the_results": {"notes": ["By Löwdin's projections, Bi's p orbital along the axis of Vzz holds 0.58 electrons, and the two across it 0.52 each on average. These counts move charge from anions to cations, so they compare only between sites with like neighbours, and to about 0.03 electron. In our tests an imbalance of under 0.2 electron followed the gradient poorly.", "The gradient at Ni1 and Ni2 is less sure than the known error says. In our repeats of gradients over 0.3 × 10²¹ V/m² that passed our other checks, our DFT code's and VASP's sizes differed by over a quarter at 17 of 48 sites of Ni and 12 of 44 of Ir, against 4% of all others.", "At Ni1, Ni2, O1 and O2, a coarser mesh of k-points may change the gradient by up to a quarter, or by 0.04 × 10²¹ V/m² where it is small.", "The gradients are those of the magnetic state, whose order, uneven filling of the orbitals or slight distortion can give a site a gradient or an asymmetry that the structure's symmetry forbids. Where it makes a site's atoms differ, the largest is given. Vzz runs from −3.50 to −3.11 at Ni2 and from +8.56 to +9.16 at O2. An NQR line leaves out the hyperfine field of that order, which would split it.", "Where the asymmetry is near 1, Vzz's sign and axis say little.", "The remaining notes are on the crystal's structure and ground state.", "The electrons with a U may settle in several states, and this is the lowest that a search found in this cell.", "The crystal comes out as a metal with its U, which suits insulators: a U favours moments, and an order of charges or orbitals that would open a gap can be missed."]}, "run_times": {"this_property": ["Our DFT code, r²SCAN+U single point with electric field gradients (26 atoms, 350 k-points, spin-polarised, 800 eV cutoff): 3.8 min on 32 vCPUs (AMD EPYC).", "Our DFT code, r²SCAN+U single point with electric field gradients (26 atoms, 192 k-points, spin-polarised, 800 eV cutoff): 11 min on 16 vCPUs (AMD EPYC).", "Our DFT code, r²SCAN+U single point (26 atoms, 392 k-points, spin-polarised): 8.6 min on 16 vCPUs (AMD EPYC).", "Together these used 7.3 vCPU-hours."]}}